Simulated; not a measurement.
{"film": "amorphous In–Zn oxide (In:Zn = 2:1)", "defect": "an oxygen vacancy", "method": "Plane-wave PAW DFT in VASP 6.6.1, with the potentials In_d, Ga_d_GW, Zn, O and H, at 450 eV, in a periodic amorphous cell of about 72 metal atoms, made self-consistent at the one k-point (¼, ¼, ¼). Each run begins with a rough one in PBEsol, which in a charged cell gives a BRMIX warning, as it starts from neutral atoms. Every run is a single point at a structure that r²SCAN relaxed in our DFT code, in a cell that a learned potential had quenched. A defect's structure is a minimum from a search about one site. It needn't be the lowest there, nor its charge the stable one. The cell has one defect for about 100 O, and a uniform background cancels any charge. Its O are matched to the perfect film's by the least movement, which also names any vacant site, and a distance from the defect is from the nearest of that site and its H. r²SCAN and LAK are meta-GGAs, and HSE06 is a screened hybrid. A quadrupole coupling, as NMR sees it, is C_Q = eQV_zz/h, where V_zz is the largest principal value in size of the electric field gradient at the nucleus, with the atoms at rest and no spin. η is that tensor's asymmetry, from 0 to 1, and near 1 the sign of C_Q means little. Q is 2.85783 for ²H, −25.58 for ¹⁷O, 772 for ¹¹⁵In, 107 for ⁷¹Ga and 122 for ⁶⁷Zn, in mb (Pyykkö, Mol. Phys. 116, 1328, 2018), the last good to 8%. The cores are frozen, so their polarisation is left out. The atoms described are any H, any hydroxyl's O, the nearest metal to any H on metal and, where electrons are trapped, the nearby metal or pair of metals whose spheres gain most s electrons in r²SCAN. Beside an H, those must also match the metals that hold the electrons in our DFT code. If that leaves no O or no metal, the most changed one is added, which is that within 4 Å whose 1s level the defect moves most, up or down. In, Ga and Zn count as bonded to O within 2.65, 2.35 and 2.5 Å, and to H within 2.45, 2.2 and 2.25, and H to O within 1.3.", "film's_making": "The film is modelled by 8 cubic, periodic and stoichiometric cells of 168 atoms, with no surface and no hydrogen of their own. A learned potential cooled each from a melt, at 30 K/ps from 1,900 to 700 K, at no pressure. Most compositions were cooled more slowly, but those like this one then tend to crystallise. r²SCAN relaxed the cells to zero pressure, though a cube keeps a shear stress of about 1 GPa, and aged them: it put a vacancy (neutral, and +2) or a proton at each O, or a hydride beside each metal atom, relaxed, undid that and relaxed again, and kept any form that was over 0.04 eV lower with no O–O or metal–metal bond. A wider search can still find lower ones. A sputtered or ALD film isn't made so, and its structure may differ.", "known_errors": "Against PySCF's r²SCAN with all electrons in 11 small molecules, the gradients at In, Ga and Zn were on average 10 to 12% too small with the usual potentials, and 2 to 4% with semicore ones, which free the next s and p shells. With either they were about 4% too small at O, and 3% too large at H. In four cells of amorphous InGaZnO₄, semicore potentials raised In's by 10%, Ga's by 9% and Zn's by 4%. No value here is corrected for that. In five defects' cells with the usual potentials, a cutoff of 600 eV or four k-points moved an element's in r²SCAN by under 1% on average. No larger cell was tried, and no second code has repeated a film.", "lab_check": "Against seven measured couplings of Zn, Ga and O in crystalline oxides and hydroxides, r²SCAN's median miss was 20%, which misses our bar of 15%, LAK's 20% and HSE06's 18%. r²SCAN's were 20 to 26% too small at three Ga, 43% at the one Zn, and up to 17% too large at three O. With semicore potentials, which we tried afterwards, its median miss was 18%. We found none at In or H, or in a film.", "series": "Quadrupole couplings: oxygen vacancies in amorphous In–Zn oxide (In:Zn = 2:1)", "cell": {"name": "cell 5, site 96", "atoms_with_no_defect": "In48 Zn24 O96", "side_Å": 12.98, "film's_density_g/cm³": 6.48}, "charge": "+2", "metals_about_the_vacant_site_in_the_perfect_film": "In4", "atoms_within_4_Å_of_the_defect_or_described_below,_by_their_numbers_in_this_cell,_xyz_in_Å": "the vacant site: 0.00 0.00 0.00; In 24: 0.13 0.83 2.19; O 113: -1.78 0.60 1.50; In 20: -2.25 -0.84 -0.10; In 32: -0.40 1.71 -1.74; O 99: 2.09 0.74 1.39; O 110: 0.91 -1.32 2.25; O 166: -2.31 1.13 -1.01; In 43: 2.33 -1.39 0.63; O 77: -1.26 -2.41 0.90; O 98: 0.59 0.21 -2.86; O 82: 0.80 2.82 -0.58; O 129: 1.26 -2.60 -0.90; O 115: -1.69 -1.85 -1.98; Zn 56: -0.57 -3.18 -0.95; O 105: 3.25 -0.65 -1.18; In 10: 2.03 -1.55 -2.64; O 160: 0.59 2.88 2.56; Zn 57: -0.80 -1.18 -3.71", "nuclei": [{"nucleus": "¹⁷O of atom 160", "is": "the most changed O within 4 Å", "neighbours_(and_how_many_O_each_metal_has)": "Zn at 1.95 Å (4 O), Zn at 1.99 Å (4 O), In at 2.14 Å (5 O), In at 2.52 Å (6 O)", "from_the_defect_Å": 3.9, "in_the_perfect_film": "Zn at 1.91 Å (4 O), Zn at 1.93 Å (4 O), In at 2.10 Å (6 O)", "moved_from_there_Å": 0.93, "in_the_perfect_film_in_r²SCAN": {"C_Q_MHz": 3.94, "η": 0.63}, "C_Q_MHz": {"r²SCAN": 1.38, "LAK": 1.26, "HSE06": 1.49}, "η": {"r²SCAN": 0.93, "LAK": 0.88, "HSE06": 0.92}}, {"nucleus": "¹¹⁵In of atom 32", "is": "the most changed metal within 4 Å", "neighbours": "O at 2.01, 2.10, 2.11 and 2.13 Å; nearest metal In at 3.19 Å", "from_the_defect_Å": 2.47, "in_the_perfect_film": "O at 2.04, 2.11, 2.15, 2.21 and 2.26 Å; nearest metal In at 3.24 Å", "moved_from_there_Å": 0.36, "in_the_perfect_film_in_r²SCAN": {"C_Q_MHz": 115, "η": 0.56}, "C_Q_MHz": {"r²SCAN": -225, "LAK": -222, "HSE06": -244}, "η": {"r²SCAN": 0.88, "LAK": 0.88, "HSE06": 0.88}}], "other_atoms_within_4_Å": {"columns": "the atom (and its neighbours), its distance from the defect in Å, C_Q in MHz in the perfect film in r²SCAN, the same here in r²SCAN, LAK and HSE06, and η here in r²SCAN", "rows": ["In 24 (5 O, was 6 O) 2.35 143 -204 -202 -218 0.39", "O 113 (In3, was In3Zn) 2.40 2.71 4.79 4.39 5.12 0.88", "In 20 (5 O, was 6 O) 2.41 -111 182 180 192 0.93", "O 99 (In3, was In4) 2.61 -3.60 4.13 3.79 4.37 0.39", "O 110 (In4) 2.76 -2.07 -1.62 -1.50 -1.68 0.55", "O 166 (In4) 2.76 -2.24 -2.18 -2.09 -2.27 0.54", "In 43 (6 O) 2.78 -189 -182 -179 -193 0.41", "O 77 (In3Zn) 2.87 -2.83 -3.55 -3.36 -3.76 0.18", "O 98 (In3Zn) 2.92 2.65 3.11 2.89 3.34 0.99", "O 82 (InZn2) 2.99 5.91 6.15 5.73 6.37 0.73", "O 129 (In3Zn) 3.03 -1.77 -1.89 -1.79 -1.93 0.77", "O 115 (InZn3) 3.19 -2.04 -2.78 -2.68 -2.95 0.50", "Zn 56 (4 O) 3.37 22.2 23.6 24.3 24.2 0.91", "O 105 (In3Zn) 3.52 -1.84 -1.78 -1.64 -1.85 0.99", "In 10 (6 O) 3.68 -227 -265 -265 -279 0.74", "Zn 57 (5 O) 3.98 14.8 18.6 19.2 18.6 0.83"]}, "run_times": ["r²SCAN ground state, with core levels and field gradients, in VASP, 2 runs (167 to 168 atoms): 785 to 800 s each on 16 vCPUs (AMD EPYC, Intel Xeon).", "LAK ground state, with core levels and field gradients, in VASP (167 atoms): 821 s on 16 vCPUs (Intel Xeon).", "HSE06 ground state, with core levels and field gradients, in VASP (167 atoms): 2,917 s on 16 vCPUs (AMD EPYC)."]}